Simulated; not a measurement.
{"subject": "GaAs with Al on 6.25% of the Ga sites (1.4×10²¹ cm⁻³)", "series": ["Dopants on 6.25% of the Ga sites of GaAs (1.4×10²¹ cm⁻³)", "Al on Ga in GaAs"], "host": {"name": "GaAs", "space_group": "F-43m", "conventional_vectors_ang": {"a": [5.668, 0.0, 0.0], "b": [0.0, 5.668, 0.0], "c": [0.0, 0.0, 5.668]}, "about": "Its lattice was relaxed beforehand in our DFT code, with r²SCAN.", "conduction_edge_at": "Γ", "valence_edge_at": "Γ"}, "cell": {"about": "One neutral dopant in a periodic cell with the undoped lattice, so the dopants form an ordered array, all of them substitutional, with no pairs, clusters or compensating defects. It doesn't show whether so much can be dissolved, or how much of it would be active in a real sample. In particular, one neutral dopant can't form a negative DX centre by taking another's electron.", "formula": "Ga15As16Al", "nearest_dopants_apart_ang": 9.8, "vectors_ang": [[-5.668, 5.668, 5.668], [5.668, -5.668, 5.668], [5.668, 5.668, -5.668]]}, "structure": {"method": "r²SCAN in VASP 6.6.1 (our patched build), on a k-mesh of 3×3×3, through Γ, with our own optimiser. PBEsol first relaxed 6 starts with no symmetry in a cell of 64 atoms: the dopant on its site, with its neighbours moved out or in, with a bond broken in either of two ways, and shaken. r²SCAN then relaxed the lowest few there, each with the symmetry that it nearly had, and the best once more with no symmetry and a bond stretched. The lowest, and up to three others that might be lower at this concentration, were then relaxed in this cell. A form with less symmetry is taken only if it's lower by about 0.03 eV. In r²SCAN, a dopant whose valence differs from the replaced atom's began with a moment, and unless one is given lost it, or was lower without it. A hybrid's own relaxation, which wasn't run, might trap a carrier that this leaves free.", "site": "Ga site, beside 4 As", "point_group": "-43m", "keeps_the_site's_symmetry": true, "dopant's_move_ang": 0.0, "bonds_ang": ["As 2.452", "As 2.452", "As 2.452", "As 2.452"], "the_replaced_atom's_bonds_ang": ["As 2.454", "As 2.454", "As 2.454", "As 2.454"], "atoms_near_the_dopant_ang": ["Al 0.000 0.000 0.000", "As 1.416 -1.416 -1.416", "As -1.416 1.416 -1.416", "As -1.416 -1.416 1.416", "As 1.416 1.416 1.416", "Ga -0.001 -2.834 2.834", "Ga -0.001 2.834 -2.834", "Ga -2.834 -0.001 2.834", "Ga 2.834 2.834 0.001", "Ga 2.834 0.001 2.834", "Ga -2.834 2.834 -0.001", "Ga 0.001 2.834 2.834", "Ga 0.001 -2.834 -2.834", "Ga 2.834 -0.001 -2.834", "Ga 2.834 -2.834 -0.001", "Ga -2.834 0.001 -2.834", "Ga -2.834 -2.834 0.001"]}, "lattice_strain": {"method": "r²SCAN in VASP 6.6.1 (our patched build): the doped cell's stress, less the undoped cell's and corrected for the plane waves' cutoff and the forces left on its atoms, over the host's stiffness. This is the strain that would free the cell, to first order, averaged over the dopant's orientations. It includes the free carriers' own effect. The bands below are at the undoped lattice, and the gap's further change is the undoped host's under this strain, in r²SCAN.", "known_error": "Against measured lattices, for 17 dopants in Si, Ge, diamond, GaAs, GaSb and two oxides, the median error in the strain over the dopants' density was 0.25 Å³, or 9%, with every sign right, which passed our check. In those oxides, Nb's in SrTiO₃ was 1% too large, and Sn's in In₂O₃ 37% too small. It has no layered host.", "mean_linear_strain_percent": 0.012, "linear_strain_over_the_dopants'_density_ang3": 0.09, "gap's_further_change_eV": -0.003}, "bands": {"method": "Each method is a self-consistent run in VASP 6.6.1 (our patched build) on the structure above, with a Gaussian smearing of 0.08 eV and no spin–orbit coupling. Our own script unfolds its orbitals by projecting them on the host's Bloch states. A doped cell's band edge is where most of the weight of the host's edge state has gone, so the dopant's own states may lie in the gap beyond it. Where the dopant splits degenerate states, an edge or valley is the mean of those that fold onto one k-point of the cell. Changes are from the same cell with no dopant, and an edge's own shift is against the mean potential at the cores of the host's atoms beyond the dopant's neighbours. A share on an atom is that of the weight within all the atoms' spheres. Carriers count as free where over half of their orbital (or 35%, if that gives a whole number of them) lies on the host's few states nearest the edge, or nearly all on its nearest dozen, and the edge itself holds some. Two filled orbitals that share one such state evenly count as one. The plane waves reach 430 eV, with the PAW files Al_GW, As_GW and Ga_d_GW. The array folds host states near the conduction edge onto each other, and the dopant's self-consistent potential mixes them. The scattering potential is the root-mean-square matrix element between those that first become nearly level, about 0.41 eV from the edge and 1.11 Å⁻¹ apart, times the cell's volume. Where a second band is nearly level at the same wavevector, the mean includes the element with it too, which may be zero by symmetry. In the Born approximation the rate of scattering between them goes as its square. It isn't a mobility, and says nothing of scattering between other states. It's left out where the dopant mixes them strongly with further levels.", "known_error": "For 11 isovalent dopants in tetrahedral hosts and In₂O₃, HSE06's change of gap, with the lattice free, always had the measured sign, and a median error of 0.02 eV, or 18% (15 to 34% in the meta-GGAs). It missed our check on the differences between one host's dopants. In our tests on F in ZnO and Al in Si, a cutoff of 620 eV with finer grids moved the meta-GGAs' change of gap, Fermi level and mass by at most 1%. For Al in 54 atoms of Si, a finer k-mesh moved HSE06's by 3%, 1% and under 1%. The array's shape matters. For 147 dopants in two shapes of cell, scaled to one concentration, r²SCAN's change of gap differed by a median of 0.012 eV (28% of it), and for one in ten by over 0.04 eV, or more than its own size. ", "HSE06, a screened hybrid": {"k_mesh": "2×2×2, shifted off Γ", "spin": "It was run without spin.", "outcome": "It gives no free carriers.", "undoped_gap_eV": 1.3, "gap_change_eV": 0.092, "conduction_edge": {"shift_eV": 0.062, "weight_kept_percent": 99, "on_the_dopant_percent": 1.5}, "valence_edge": {"shift_eV": -0.03, "weight_kept_percent": 99, "on_the_dopant_percent": 0.9}, "gap_between_the_cell's_filled_and_empty_bands_at_the_k_points_run_eV": 1.392, "next_valleys": [{"band": "conduction", "at": "L", "from_the_edge_when_undoped_eV": 0.414, "change_eV": -0.03}], "conduction_band_at_the_level_that_one_electron_for_each_dopant_would_reach": {"slope_over_the_undoped_band's": 0.99, "at_each_pair_of_k_points": [1.0, 0.99, 0.99, 0.99], "with_only_the_seven_nearest_put_down_to_the_array": 0.98, "with_the_array's_own_slowing": 0.98, "weight_kept_percent": 98, "on_the_dopant_percent": 2.0, "mostly_in_its_shell": "p", "on_the_replaced_atom_when_undoped_percent": 3.9}, "scattering_potential_for_electrons_eV_ang3": 35.0}, "r²SCAN, a meta-GGA": {"k_mesh": "6×6×6, shifted off Γ", "spin": "It was run without spin.", "outcome": "It gives no free carriers.", "gap_change_eV": 0.098, "conduction_edge": {"shift_eV": 0.068, "weight_kept_percent": 98, "on_the_dopant_percent": 1.4}, "valence_edge": {"shift_eV": -0.03, "weight_kept_percent": 99, "on_the_dopant_percent": 0.8}, "gap_between_the_cell's_filled_and_empty_bands_at_the_k_points_run_eV": 1.023, "next_valleys": [{"band": "conduction", "at": "L", "from_the_edge_when_undoped_eV": 0.411, "change_eV": -0.033}], "conduction_band_at_the_level_that_one_electron_for_each_dopant_would_reach": {"slope_over_the_undoped_band's": 0.99, "at_each_pair_of_k_points": [1.0, 0.99, 0.99, 0.99], "with_only_the_seven_nearest_put_down_to_the_array": 0.98, "with_the_array's_own_slowing": 0.97, "weight_kept_percent": 98, "on_the_dopant_percent": 1.9, "mostly_in_its_shell": "p", "on_the_replaced_atom_when_undoped_percent": 3.9}, "scattering_potential_for_electrons_eV_ang3": 37.0}, "TASK, a meta-GGA made for band gaps": {"k_mesh": "6×6×6, shifted off Γ", "spin": "It was run without spin.", "outcome": "It gives no free carriers.", "gap_change_eV": 0.117, "conduction_edge": {"shift_eV": 0.087, "weight_kept_percent": 98, "on_the_dopant_percent": 1.1}, "valence_edge": {"shift_eV": -0.029, "weight_kept_percent": 99, "on_the_dopant_percent": 0.8}, "gap_between_the_cell's_filled_and_empty_bands_at_the_k_points_run_eV": 1.653, "next_valleys": [{"band": "conduction", "at": "L", "from_the_edge_when_undoped_eV": 0.34, "change_eV": -0.042}], "conduction_band_at_the_level_that_one_electron_for_each_dopant_would_reach": {"slope_over_the_undoped_band's": 0.99, "at_each_pair_of_k_points": [1.0, 0.99, 0.99, 0.99], "with_only_the_seven_nearest_put_down_to_the_array": 0.98, "with_the_array's_own_slowing": 0.97, "weight_kept_percent": 97, "on_the_dopant_percent": 1.5, "mostly_in_its_shell": "p", "on_the_replaced_atom_when_undoped_percent": 3.9}, "scattering_potential_for_electrons_eV_ang3": 45.0}, "LAK, a meta-GGA made for gaps and bonding": {"k_mesh": "6×6×6, shifted off Γ", "spin": "It was run without spin.", "outcome": "It gives no free carriers.", "gap_change_eV": 0.093, "conduction_edge": {"shift_eV": 0.064, "weight_kept_percent": 98, "on_the_dopant_percent": 1.3}, "valence_edge": {"shift_eV": -0.03, "weight_kept_percent": 99, "on_the_dopant_percent": 0.9}, "gap_between_the_cell's_filled_and_empty_bands_at_the_k_points_run_eV": 1.497, "next_valleys": [{"band": "conduction", "at": "L", "from_the_edge_when_undoped_eV": 0.276, "change_eV": -0.032}], "conduction_band_at_the_level_that_one_electron_for_each_dopant_would_reach": {"slope_over_the_undoped_band's": 0.99, "at_each_pair_of_k_points": [1.0, 0.99, 0.99, 0.99], "with_only_the_seven_nearest_put_down_to_the_array": 0.98, "with_the_array's_own_slowing": 0.97, "weight_kept_percent": 98, "on_the_dopant_percent": 1.9, "mostly_in_its_shell": "p", "on_the_replaced_atom_when_undoped_percent": 3.9}, "scattering_potential_for_electrons_eV_ang3": 34.0}, "agreement": "The methods agree on the number of free carriers. At the undoped lattice the gap widens in HSE06, r²SCAN, TASK and LAK."}, "repeat_in_a_second_code": {"method": "This case was drawn to be run in PBEsol in both VASP and Quantum ESPRESSO 7.5 (PseudoDojo's norm-conserving potentials, at 90 Ry), on the same structure and k-points. That tests the programs and potentials, and not the functional or our unfolding, since both take VASP's weights. Nor are these strains predictions, as the atoms aren't at rest in PBEsol.", "gap_change_eV": {"VASP": 0.094, "Quantum ESPRESSO": 0.094, "difference_percent": 0}, "conduction_band's_slope_over_the_undoped_one's": {"VASP": 0.988, "Quantum ESPRESSO": 0.988, "difference_percent": 0}, "scattering_potential_for_electrons_eV_ang3": {"VASP": 36, "Quantum ESPRESSO": 36, "difference_percent": 0}, "linear_strain_over_the_dopants'_density_ang3": {"VASP": 0.14, "Quantum ESPRESSO": 0.13, "difference_percent": -7}}, "run_times": ["PBEsol bands of the doped cell in Quantum ESPRESSO (32 atoms): 465 s on 32 vCPUs (AMD EPYC).", "PBEsol bands of the undoped cell in Quantum ESPRESSO (32 atoms): 362 s on 32 vCPUs (Intel Xeon)."]}